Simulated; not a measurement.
{"formula": "Ti2MnCu", "space_group": "Fm-3m", "property": "orbital make-up of the electronic states", "method": {"name": "r²SCAN, with Löwdin's projections of the states", "program": "our DFT code", "known_error": "In our tests on 61 crystals, our DFT code and VASP agreed within 0.05 eV on a centre and 1 point on a share nine times in ten, but another choice of orbitals often changes a share by 10 to 60% of itself, and typically moves a centre by 0.1 eV, or by 0.3 for an early metal's d and 0.7 for a metal's p."}, "notes": ["Our DFT code projects the states on free atoms' orbitals, made orthogonal by Löwdin's method, and our own script averages over energy, so counts and shares are approximate.", "A shell's centre is the mean energy of the middle 80% of its filled states, over all its element's atoms, and its marks are the means around their 10% and 90% points. Its count includes its share of the bonds, so a formally empty shell has one too.", "Energies are from the Fermi level, and states are counted down to −12 eV, or −17 for Ti 3d. A shell may have gaps between its marks, so its centre is a mean and needn't be a level. Weight in a distant band can pull a mark far out, and the centre too.", "Densities of states are of both spins, and are converged to about 5%, except beside narrow peaks and in dips. Those at the Fermi level are averaged over about 0.1 eV, so beside a steep edge they take in its tail.", "The rest of the states lies in shells that aren't named, such as most elements' outer s, or in no orbital, as between the atoms. Most metals' empty p shells aren't projected on, so their neighbours' counts and shares take in part of that weight."], "structure": {"cell": {"a": 6.007}, "sites": [["Ti", "8c", 0.25, 0.25, 0.25], ["Mn", "4a", 0, 0, 0], ["Cu", "4b", 0.5, 0.5, 0.5]], "relaxed_in": "r²SCAN", "starting_structure": "a calculated one from the Alexandria database"}, "values": {"filled_shells": {"Ti 3d": {"electrons_per_atom": 3.0, "centre_eV": -1.84, "lower_mark_eV": -4.1, "upper_mark_eV": -0.3}, "Mn 3d": {"electrons_per_atom": 6.1, "centre_eV": -1.31, "lower_mark_eV": -2.8, "upper_mark_eV": -0.7}, "Cu 3d": {"electrons_per_atom": 9.6, "centre_eV": -3.75, "lower_mark_eV": -4.2, "upper_mark_eV": -2.5}}, "states_at_the_fermi_level_per_eV_per_atom": 0.88, "mean_states_per_eV_per_atom_in_ranges_from_the_fermi_level": {"−1.5 to 0 eV": 1.46, "−0.3 to 0 eV": 0.94, "0 to 0.3 eV": 0.78, "0 to 1.5 eV": 0.91}, "shares_at_the_fermi_level_percent": {"Ti 3d": 56, "Mn 3d": 17, "Cu 3d": 8, "the rest": 20}, "states_at_the_fermi_level_per_eV_per_atom_of_its_element": {"Ti 3d": 0.98, "Mn 3d": 0.59, "Cu 3d": 0.26}}, "ground_state": {"method": "r²SCAN", "program": "our DFT code", "energy_above_hull_meV_per_atom": 73, "magnetic_order": "none"}, "notes_on_the_results": {"notes": ["Within 1.5 eV of the Fermi level the density of states, per eV and atom and averaged over about 0.1 eV, is highest (3.11) at −1.20 eV. It stays above half of that from −1.53 to −0.93 eV, which reaches beyond those 1.5 eV. Within 1.5 eV of the Fermi level it is lowest (0.34) at +0.80 eV.", "The remaining notes are on the crystal's structure and ground state.", "Another structure of this formula, one from OQMD in space group P4/mmm, lies 58 meV per atom below the crystal."]}, "run_times": {"this_property": ["Our DFT code, r²SCAN single point with density of states (4 atoms, 10×10×10 k-mesh, 19×19×19 k-mesh for the density of states): 19 s on 4 vCPUs (Intel Xeon)."]}}